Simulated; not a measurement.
{"formula": "KHS2O7", "space_group": "P2_1/c", "property": "band gap", "method": {"name": "HSE06, without phonons or spin–orbit coupling, but for the values that name the coupling", "program": "dft"}, "notes": ["HSE06's band edges were sought on its k-mesh, at points where the ground state's bands lie at or near their edges, and where its own levels pointed to a narrower gap. So a place that symmetry doesn't fix is usually taken from those bands, and is only rough.", "Coordinates of k are in the reciprocal axes of the conventional cell."], "structure": {"cell": {"a": 7.229, "b": 10.523, "c": 8.332, "beta": 107.99}, "sites": [["K", "4e", 0.158, 0.2041, 0.0375], ["H", "4e", 0.3971, 0.554, 0.2144], ["S", "4e", 0.1716, 0.5571, 0.8868], ["S", "4e", 0.4076, 0.5986, 0.6696], ["O", "4e", 0.0083, 0.6286, 0.7845], ["O", "4e", 0.1789, 0.0753, 0.3466], ["O", "4e", 0.2286, 0.5989, 0.5349], ["O", "4e", 0.2211, 0.5871, 0.0652], ["O", "4e", 0.3685, 0.6226, 0.8453], ["O", "4e", 0.4415, 0.1868, 0.8276], ["O", "4e", 0.4831, 0.0394, 0.1834]], "relaxed_in": "r²SCAN", "starting_structure": "a calculated one from the Materials Project"}, "values": {"band_gap_eV": 7.58, "gap_type": "indirect, but nearly direct", "valence_top_at": "near k = (0.18, 0, 0.27)", "conduction_bottom_at": "Γ", "least_direct_gap_eV": 7.6, "least_direct_gap_at": "Γ", "band_gap_with_spin_orbit_eV": 7.58}, "ground_state": {"method": "r²SCAN", "program": "dft", "energy_above_hull_meV_per_atom": 0, "band_gap_eV": 6.33, "magnetic_order": "none"}, "notes_on_the_results": {"notes": ["Spin–orbit coupling doesn't change the gap in r²SCAN on this structure, and so is taken not to change HSE06's."], "on_the_method": {"known_error": "In our tests on 19 crystals other than halides to which it gave over 6 eV, HSE06 missed the measured gap, mostly an edge of absorption, by 0.65 eV on average, and was usually too narrow."}}, "run_times": {"this_property": ["HSE06 single point with band energies (44 atoms, 12 k-points, bands at 7 k-points): 64 s on 16 vCPUs (AMD EPYC).", "r²SCAN+SOC single point with band energies (44 atoms, 20 k-points, with a search for the band edges over many further k-points): 50 s on 16 vCPUs (AMD EPYC).", "Together these used 30 vCPU-minutes.", "Of these, the runs added for a study of the band edges with spin–orbit coupling (methods run: r²SCAN+SOC) used 13 vCPU-minutes.", "A calculation may also rest on runs that weren't added for it."]}}